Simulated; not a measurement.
{"step": "SiH3N(CH3)2* → SiH2N(CH3)2* + H*", "covered_by": "Cl*, 6 in the cell, or 5.7 a nm²", "face": "δ-Ni₂Si(100)", "about": "Part of a network of reactions for the thermal atomic layer deposition of Ni2Si on itself. The slab was cut from the crystal at rev-vdW-DF2's lattice (a = 5.016, b = 3.715, c = 7.040 Å), and is 6.9 Å thick, with its lowest 44% of atoms held and Ni outermost. In rev-vdW-DF2 it had the lowest surface energy, by only 1 to 3%, of 57 endings of 9 low-index faces that aren't polar, each in its smallest cell, at chemical potentials midway between those of the film's equilibria with its two neighbouring solids. In rev-vdW-DF2's tests of this slab with Cl, CO and an adatom, a finer k-mesh than the energies' moved an energy of adsorption by up to 0.007 eV (0.5%), a wider cell (where the site was the same) by 0.009 eV (0.7%), and more held layers by 0.07 eV (5.0%), where the percentages are of those energies' mean size. The film is taken to be this form of the crystal, though it may grow in another, or be amorphous.", "method": "Plane-wave PAW DFT in our DFT code. rev-vdW-DF2 made the structures and vibrations, from starts that learned potentials proposed, and r²SCAN+rVV10, optB88-vdW and RPBE are single points on those structures. optB88-vdW is close kin to rev-vdW-DF2, so their agreement shows little. RPBE has no dispersion, so it binds large fragments too weakly, to the slab and to each other. A star marks what is adsorbed. Energies are electronic, with no zero-point energy unless they say so. PET-MAD ran with D3 dispersion. The slab is Ni48Si24, with its lowest 32 atoms held, in a cell of 1.05 nm² by 25 Å, with a dipole correction. Its k-mesh is 2×2 shifted for structures and 3×3 for energies, which are extrapolated from a Gaussian smearing of 0.2 eV. Each energy had a search for lower electronic states. rev-vdW-DF2's also tested for a magnet, and the other methods have spin only where it found one. In a bond or a structure the slab's atoms are marked (s) and the layer's (l), and z is from the slab's highest atom under the layer alone. Atoms count as bonded within 1.22 times the sum of their covalent radii plus 0.1 Å, and hollows of different stacking aren't told apart. Wavenumbers are with the slab held still, so by the reduced mass the stretch of a bond to one of its atoms is too low, by up to about half where that atom is much the lighter. The layer is held still too, so the stretch of a heavy atom's bond to one of its light atoms can be several times too low. The layer's copies are spectators, and whatever the equation names is added to them. Every structure has that same count, which stay whole on the slab but are arranged anew, and its energy is taken against the layer alone, as its own search arranged it, which needn't be the lowest way. What is added can squeeze the spectators into the rest of a small cell, which can cost more than on a wide face at this coverage. Only a metal atom that is added, bare or in a complex, may bond to spectators, and not if one of its ligands is their like. Any other bond to one counts as another species, and so as another step. Whether such a layer would form, or last at a process's temperature, isn't tested here. Each reactant and product is at its lowest found, in a cell of its own with the whole layer. But SiH3N(CH3)2* was sought by landing the free molecule, so a lower form may lie behind a barrier. A path may pass through such a form, and the values still count from the given one.", "the_layer_alone_in_rev-vdW-DF2": {"copies_by_their_bonds": {"Cl to 2 Ni": 4, "Cl to 1 Ni and 1 Si": 2}}, "search": "The learned potential PET-MAD began 18 scans and 40 guesses with the bonds half made, tried tops in 64 further arrangements of the spectators, and refined the lowest. DFT tried 3 of its lowest paths, and a lower one may exist. Moves between sites, of the spectators too, are taken to be faster than the step.", "known_errors": ["Against 15 barriers of small molecules on Ru, Rh, Ir and NiAl, derived from measurements (three are those of functionals that match molecular beams, one of them RPBE), the mean absolute error was 0.41 eV (46% of the mean size) in rev-vdW-DF2, 0.50 (55%) in r²SCAN+rVV10, 0.35 (39%) in optB88-vdW and 0.16 (18%) in RPBE. On average rev-vdW-DF2 put the 7 from the gas 0.56 eV (77%) too low, the 5 splittings on the surface 0.29 eV (31%) too low and the 3 recombinations 0.28 eV (22%) too high. In rev-vdW-DF2, 29 differences between them of over 0.2 eV (0.87 on average) were 58% off, and 86% had the right sign. So rev-vdW-DF2 missed our pass mark (0.2 eV and 25%, with differences under 50% off and 85% right in sign). RPBE met it. Trends between faces are barely tested. No measured case had a halogen, a precursor or a large ligand, or was on Mo or a silicide.", "That check is of clean faces. Among spectators only two values were checked, water's binding among O on Ru and CO's barrier to burning among O on Rh (with 0.44 of a layer, against the measured 0.5), and the mean absolute error was 0.18 eV (20% of the mean size) in rev-vdW-DF2, 0.33 (37%) in r²SCAN+rVV10, 0.18 (21%) in optB88-vdW and 0.27 (30%) in RPBE. These are too few for a pass.", "A lower arrangement may exist. A fragment that is no step's reactant has seldom had such a start.", "Of 161 random states and tops on covered faces, a search twice as long from another seed found one lower by over 0.1 eV for 29 (18%), by 1.12 eV at most, and only a higher one for 25. It found one for 1 of the 2 that had none.", "In 14 random cases with no spin in the narrower cells, VASP's r²SCAN+rVV10 gave the saddles' heights over their two ends within 0.008 eV of this program's on average (1.0% of their mean size), and 0.04 eV at worst."], "outcome": "The top is a saddle that was converged on DFT's forces, with a negative curvature along its mode. DFT relaxations from its two sides gave the structures before and after it. Those could stop at 0.05 eV/Å, so either may be a shelf and no true minimum.", "top_above_the_reactants_eV": {"covered": {"rev-vdW-DF2": 0.0, "r²SCAN+rVV10": 0.0, "optB88-vdW": 0.0, "RPBE": -0.01, "range": "0.01 eV, of values near zero (0.00 eV without RPBE)"}, "clean": {"rev-vdW-DF2": 0.16, "r²SCAN+rVV10": 0.13, "optB88-vdW": 0.18, "RPBE": 0.07}}, "top_above_the_free_molecule_eV": {"covered": {"rev-vdW-DF2": -1.71, "r²SCAN+rVV10": -2.03, "optB88-vdW": -1.7, "RPBE": -0.56, "range": "1.47 eV, 98% of their mean size (0.33 eV without RPBE)", "signs": "agree"}, "clean": {"rev-vdW-DF2": -2.1, "r²SCAN+rVV10": -2.43, "optB88-vdW": -1.98, "RPBE": -1.07}}, "rise_of_the_top_from_the_clean_face_eV": {"rev-vdW-DF2": 0.39, "r²SCAN+rVV10": 0.4, "optB88-vdW": 0.28, "RPBE": 0.52, "range": "0.24 eV, 60% of their mean size (0.12 eV without RPBE)", "signs": "agree"}, "entrance": "PET-MAD pressed the molecule through the layer onto the slab and lifted it off in several ways, and DFT relaxed only the highest point of the lowest one or two, with the height of its centre held and springs that keep its bonds from stretching far, which can raise it. A point whose layer then moved by over 0.8 Å is passed over, so the easiest way in may be lower. It lay 2.1 Å from the slab, and at -0.52 eV against the free molecule in rev-vdW-DF2. So no clear barrier over the gas was seen, but the potential may hide one further in.", "rates": {"about": "By transition-state theory, at kT/h over the highest in free energy of the top and the two sides, with no tunnelling, diffusion or count of equivalent paths. Where two fragments meet, a constant is per site, and is to be multiplied by both coverages. The adsorbate's atoms vibrate harmonically on a rigid slab, with imaginary modes and those under 50 cm⁻¹ raised to that, which understates the entropy of what is loosely bound. They leave out the layer's own vibrations and the entropy of its arrangements. The products apart have no energy here, so no rise to them is counted.", "°C": [200, 300, 400], "forward": {"rev-vdW-DF2_zero_point_change_to_the_top_eV": -0.02, "rev-vdW-DF2_prefactor_over_the_top_at_300_°C_per_s": "3.1e+12", "log10_rate_constant_per_s": {"rev-vdW-DF2": [12.7, 12.7, 12.7], "r²SCAN+rVV10": [12.7, 12.7, 12.7], "optB88-vdW": [12.6, 12.6, 12.6], "RPBE": [12.7, 12.7, 12.7], "range": [0.1, 0.1, 0.1], "range_without_RPBE": [0.1, 0.1, 0.1]}}, "from_the_gas": {"about": "Of an ideal gas that is trapped at every collision, and then either leaves or takes this step, on 15 sites a nm². It assumes a free way to where the path begins, which may be a ready hole in the layer, so the real chance may be orders of magnitude lower.", "collisions_per_site_and_s_at_10_Pa": [9300.0, 8500.0, 7800.0], "log10_chance_per_collision_if_the_way_in_is_free": {"rev-vdW-DF2": [0.0, 0.0, 0.0], "r²SCAN+rVV10": [0.0, 0.0, 0.0], "optB88-vdW": [0.0, 0.0, 0.0], "RPBE": [-0.1, -0.4, -0.9], "range": [0.1, 0.4, 0.9], "range_without_RPBE": [0.0, 0.0, 0.0]}}}, "in_rev-vdW-DF2": {"apart": {"SiH3N(CH3)2*": "Si to 2 Ni; H to 1 Ni (×2)", "H*": "H to 2 Ni"}, "along_the_path": {"before": {"eV_against_the_top_on_the_structures_mesh": 0.0, "parting_Si10–H11_Å": 1.86, "bonded": "Si to 2 Ni; H to 1 Ni (×2)"}, "top": {"eV_against_the_top_on_the_structures_mesh": 0.0, "parting_Si10–H11_Å": 1.94, "bonded": "Si to 2 Ni; H to 1 Ni (×2)"}, "after": {"eV_against_the_top_on_the_structures_mesh": -0.04, "parting_Si10–H11_Å": 2.43, "bonded": "Si to 2 Ni; H to 1 Ni and 1 Si; H to 1 Ni"}}, "at_the_top": {"bonds_to_the_slab_Å": {"Si10–Ni(s)": [2.27, 2.35], "H11–Ni(s)": [1.53], "H12–Ni(s)": [1.57]}, "own_bonds_Å": {"C1–N5": 1.46, "N5–C6": 1.45, "N5–Si10": 1.71, "Si10–H12": 1.71, "Si10–H13": 1.49}, "bader_charge_e": 0.26, "bader_charges_e": {"C1": 0.34, "N5": -1.44, "C6": 0.35, "Si10": 2.23}, "work_function_eV": {"the_layer_alone": 5.86, "with_it": 5.2}, "wavenumbers_cm-1": "47i 54 88 108 146 162 187 223 251 287 339 373 422 552 663 722 792 981 1053 1070 1109 1119 1169 1271 1398 1416 1423 1428 1444 1468 1636 1720 2163 2893 2899 2942 2952 3004 3027", "to_the_nearest_spectators_Å": ["H8–Cl(l) 2.66", "H13–Cl(l) 2.69", "H7–Cl(l) 2.91"], "structure_Å": "C1 0.00 0.00 3.74; H2 -0.31 0.00 4.80; H3 1.02 -0.42 3.68; H4 0.04 1.04 3.39; N5 -0.93 -0.79 2.94; C6 -1.12 -2.15 3.41; H7 -1.77 -2.71 2.73; H8 -0.16 -2.69 3.49; H9 -1.59 -2.14 4.41; Si10 -1.75 -0.05 1.63; H11 -0.29 0.98 0.86; H12 -2.97 -1.23 1.45; H13 -2.41 1.19 2.14; Ni(s) -0.87 0.50 -0.48; Ni(s) -2.61 -1.26 -0.08; Cl(l) 1.56 -2.80 1.45; Cl(l) -4.44 2.81 1.45; Cl(l) -1.09 -5.22 1.42"}}, "doubts": ["Some of these results are doubtful; see the notes after them."], "notes_on_the_results": {"doubts": ["On PET-MAD 7 of 56 starts of SiH3N(CH3)2* broke up, so it may split where it reaches the slab, as most of those starts put it in a ready hole in the layer. Its state is only the lowest that stayed whole.", "In rev-vdW-DF2 1 of 5 starts of SiH3N(CH3)2* on the clean face didn't stay as they were. The lowest of those became SiH2N(CH3)2* + H*, 0.04 eV below the given state, which may be short-lived.", "On PET-MAD 17 of 112 starts of SiH3N(CH3)2* on the clean face broke up, so it may split as it lands. Its state is only the lowest that stayed whole."]}, "run_times": ["a search for a fragment's layers with the learned potential PET-MAD (86 atoms): 2,637 s on 16 vCPUs (AMD EPYC).", "anneals by molecular dynamics, and relaxations with a learned potential, and not DFT (78 atoms): 63 s on one shared H100.", "relaxations with a learned potential, and not DFT (78 atoms): 1 s on one shared H100.", "rev-vdW-DF2 relaxation of a slab in our DFT code, 5 runs (78 atoms): 54 to 111 s each on 16 vCPUs (AMD EPYC).", "rev-vdW-DF2 single point on a slab in our DFT code, with a search for lower electronic states, 4 runs (78 to 91 atoms): 24 to 476 s each on 16 vCPUs (AMD EPYC, Intel Xeon).", "a search for a fragment's poses with the learned potential PET-MAD (85 atoms): 817 s on 16 vCPUs (AMD EPYC).", "a search for a step's saddles with the learned potential PET-MAD, 2 runs (85 to 91 atoms): 902 to 1,254 s each on 16 vCPUs (AMD EPYC, Intel Xeon).", "a search for a fragment's poses among spectators with the learned potential PET-MAD (91 atoms): 784 s on 16 vCPUs (Intel Xeon).", "rev-vdW-DF2 search for a saddle and its ends in our DFT code, with the learned potential PET-MAD choosing the steps (91 atoms): 1,292 s on 16 vCPUs (Intel Xeon).", "r²SCAN+rVV10 single point on a slab in our DFT code, with a search for lower electronic states, 2 runs (78 to 91 atoms): 133 to 150 s each on 16 vCPUs (AMD EPYC).", "optB88-vdW single point on a slab in our DFT code, with a search for lower electronic states, 2 runs (78 to 91 atoms): 68 to 74 s each on 16 vCPUs (AMD EPYC, Intel Xeon).", "RPBE single point on a slab in our DFT code, with a search for lower electronic states, 2 runs (78 to 91 atoms): 35 to 72 s each on 16 vCPUs (AMD EPYC, Intel Xeon).", "rev-vdW-DF2 force constants of an adsorbate by finite differences in our DFT code, 3 runs (91 atoms): 477 to 551 s each on 16 vCPUs (AMD EPYC, Intel Xeon)."]}